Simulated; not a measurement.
{"formula": "CsRbZnBr4", "space_group": "P2_1/m", "property": "band gap", "method": {"name": "HSE06, without phonons or spin–orbit coupling, but for the values that name the coupling", "program": "dft"}, "structure": {"cell": {"a": 6.861, "b": 7.497, "c": 10.276, "beta": 111.67}, "sites": [["Cs", "2e", 0.1644, 0.25, 0.4012], ["Rb", "2e", 0.3041, 0.25, 0.9699], ["Zn", "2e", 0.668, 0.25, 0.7789], ["Br", "2e", 0.8485, 0.25, 0.0323], ["Br", "2e", 0.9006, 0.25, 0.6545], ["Br", "4f", 0.4479, 0.5092, 0.722]], "relaxed_in": "r²SCAN+rVV10", "starting_structure": "a calculated one from the Alexandria database"}, "values": {"band_gap_eV": 5.0, "gap_type": "direct", "valence_top_at": "Γ", "conduction_bottom_at": "Γ", "least_direct_gap_eV": 5.0, "band_gap_with_spin_orbit_eV": 4.92}, "ground_state": {"method": "r²SCAN+rVV10", "program": "dft", "energy_above_hull_meV_per_atom": 0, "band_gap_eV": 4.33, "magnetic_order": "none"}, "notes_on_the_results": {"notes": ["The gap with spin–orbit coupling is HSE06's, less the 0.08 eV that the coupling takes from the gap in r²SCAN on this structure."], "on_the_method": {"known_error": "In our tests on ten ionic halides to which it gave 4 to 6 eV, HSE06 was 1.1 to 2.6 eV narrower than the measured band gap."}}, "run_times": {"this_property": ["HSE06 single point with band energies (14 atoms, 12 k-points, bands at 7 k-points): 27 s on 16 vCPUs (Intel Xeon).", "r²SCAN single point, 2 runs (14 atoms): 9 s (24 k-points) and 11 s (80 k-points) on 4 vCPUs.", "r²SCAN single point with band energies (14 atoms, 24 k-points, bands at 75 k-points): 28 s on 16 vCPUs (Intel Xeon).", "r²SCAN single point with band energies (14 atoms, 24 k-points, bands at 16 k-points): 17 s on 4 vCPUs (Intel Xeon).", "r²SCAN+SOC single point with band energies (14 atoms, 24 k-points, with a search for the band edges over many further k-points): 30 s on 16 vCPUs (Intel Xeon).", "Together these used 25 vCPU-minutes.", "Of these, the runs added for a study of the band edges with spin–orbit coupling (methods run: r²SCAN, r²SCAN+SOC) used 18 vCPU-minutes.", "A calculation may also rest on runs that weren't added for it."]}}